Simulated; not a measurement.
{"formula": "Ca7TaSi2N9", "space_group": "P2_1/m", "property": "refractive index and optical absorption", "method": {"name": "r²SCAN by independent particles, moved to HSE06's gap, without excitons, local fields, phonons or spin–orbit coupling", "program": "dft", "known_error": "In our tests on 54 crystals with direct gaps over 1.2 eV, it missed the refractive index measured below the gap by 3% on average, while Abbe numbers were about a quarter too high, and absorption near the edge was often only half the measured."}, "notes": ["The onsets share the error of HSE06's gap. In our tests on 150 semiconductors to which it gave 1 to 4 eV, HSE06 missed the measured gap by 0.3 eV on average, and was up to about 1 eV too narrow in ionic ones.", "The remaining notes are on the crystal's structure and ground state.", "The gap in r²SCAN is typically 20 to 30% too narrow, by our tests."], "structure": {"cell": {"a": 6.024, "b": 9.882, "c": 8.957, "beta": 91.92}, "sites": [["Ca", "2e", 0.091, 0.25, 0.1994], ["Ca", "4f", 0.0683, 0.5775, 0.1694], ["Ca", "4f", 0.2481, 0.0784, 0.505], ["Ca", "4f", 0.4318, 0.5569, 0.8339], ["Ta", "2e", 0.7202, 0.25, 0.4395], ["Si", "2e", 0.3235, 0.25, 0.9378], ["Si", "2e", 0.5415, 0.25, 0.7225], ["N", "2e", 0.2474, 0.25, 0.7407], ["N", "2e", 0.443, 0.25, 0.3331], ["N", "2e", 0.6198, 0.25, 0.9157], ["N", "4f", 0.1158, 0.5987, 0.6572], ["N", "4f", 0.2325, 0.1005, 0.0178], ["N", "4f", 0.3645, 0.6109, 0.371]], "relaxed_in": "r²SCAN", "starting_structure": "a guess, made by putting other elements into another crystal's structure, and relaxing or resizing it with learned potentials"}, "values": {"refractive_index_at_long_wavelengths": 2.23, "electronic_permittivity": 4.98, "refractive_index_at_589_nm": 2.32, "refractive_index_at_589_nm_by_polarisation": {"at 20° from c": 2.28, "at 18° from a": 2.33, "along b": 2.36}, "birefringence_at_long_wavelengths": 0.049, "birefringence_at_589_nm": 0.078, "abbe_number": 17, "onset_of_direct_absorption_at_1_per_μm_eV": 3.32, "onset_above_band_gap_eV": 0.01, "onset_of_direct_absorption_at_10_per_μm_eV": 4.08, "direct_absorption_at_589_nm_per_μm": 0, "efficiency_of_an_ideal_solar_cell_0.5_μm_thick_by_direct_absorption_percent": 2.1}, "ground_state": {"method": "r²SCAN", "program": "dft", "energy_above_hull_meV_per_atom": 0, "magnetic_order": "none"}, "notes_on_the_results": {"notes": ["Every transition is moved up by 0.76 eV, which makes the least direct gap 3.30 eV, as in HSE06. That is also its band gap.", "The transition across r²SCAN's least direct gap, at Γ, is allowed: its Kane energy 2|p|²/m is 1.39 eV, as a mean over polarisations.", "Some polarisation reaches 1 per μm at 3.30 eV, and at 4.01 eV all of them do, a spread of 0.71 eV. The first polarisation lies along b and the last at 41° from c, 90° apart.", "Up to 10 eV, the mean ε₂, smoothed by 0.1 eV, has a peak of 5.5 at 8.2 eV."]}, "run_times": {"this_property": ["HSE06 single point with band energies (38 atoms, 24 k-points, bands at 5 k-points): 25 s on 32 vCPUs (AMD EPYC).", "r²SCAN single point with independent-particle optics (38 atoms, 45 k-points, 330 bands, k·p interpolation between the k-points): 74 s on 16 vCPUs (AMD EPYC).", "r²SCAN single point with independent-particle optics (38 atoms, 45 k-points, 1 k-point for the optics, 140 empty bands): 32 s on 16 vCPUs (AMD EPYC).", "Together these used 42 vCPU-minutes."]}}